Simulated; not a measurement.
{"formula": "GaN", "space_group": "F-43m", "property": "the optical frequencies, with the atoms that move in each", "method": {"name": "lattice dynamics at Γ, starting from the crystal as relaxed in BLYP", "program": "our DFT code", "run_in": "BLYP", "as_run": ["Our DFT code calculated the vibrations at Γ by perturbation theory in BLYP, for the relaxed crystal."], "in_general": "The harmonic frequencies at the zone centre of the primitive cell are calculated in the ground state's own method and magnetic order, for a metal or an insulator. They leave out the longitudinal shift, anharmonicity and the rest of the zone, so they can't show that a crystal is stable. Against 15 or more crystals' measurements, r²SCAN's and HSE06's highest frequency was typically 2 or 3% off, more if soft. Our DFT code gives the force constants, or VASP the forces on displaced atoms, from which our own scripts take them. The scripts impose the crystal's symmetry and the acoustic sum rule, and find the modes."}, "notes": ["Our DFT code calculated the vibrations at Γ by perturbation theory in BLYP, for the relaxed crystal."], "values": {"lowest_optical_vibration_at_Γ_in_cm⁻¹": 498, "highest_vibration_at_Γ_without_the_longitudinal_shift_in_cm⁻¹": 498}, "structure": {"cell": {"a": 4.596}, "sites": [["Ga", "4a", 0, 0, 0], ["N", "4c", 0.25, 0.25, 0.25]], "relaxed_in": "BLYP", "starting_structure": "a calculated one from the Open Quantum Materials Database"}, "notes_on_the_results": {"notes": ["Optical vibrations at Γ in cm⁻¹: 498 (×3). Its kinetic energy is 83% N and 17% Ga. In a polar crystal these are the transverse frequencies.", "Each element's frequency in cm⁻¹, if one of its atoms moved in every primitive cell, all in step, with the other atoms held, as a root mean square over sites and directions: Ga 204 and N 455. That leaves out the forces between an atom and its own copies, the nearest 3.3 Å away, so an atom that moved alone could be far faster. The root mean square of all the frequencies at Γ, with the three acoustic ones as zero, is 352 cm⁻¹."]}, "run_times": {"this_calculation": ["Our DFT code, BLYP DFPT Γ-point phonons with their ground state (2 atoms, 10×10×10 k-mesh): 5 s on 4 vCPUs (AMD EPYC)."]}}